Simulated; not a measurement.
{"formula": "Ni8GaSi2", "space_group": "C2/m", "property": "relaxed structure and formation energy", "method": {"name": "r²SCAN", "program": "dft", "known_error": "On alloys and other crystals with few anions or none in our tests, it missed measured formation enthalpies by 0.05 eV per atom and volumes by 1.5% on average. Its competing phases and elements may have used any of our builds. Put on one zero, their energies agreed within 0.13 meV per atom in nine of ten, but about one magnetic run in fifty ended in another state."}, "notes": ["A learned potential took the relaxation's first steps, and DFT finished it. No distortion of lower symmetry was looked for, except any that an order of spins or orbitals brings, so the crystal may be unstable against one.", "The hull is built from a list of measured and predicted phases of these elements, in the same method. Most of those were relaxed by a learned potential and then loosely by DFT, which in a few left the potential's cell as it was.", "In our tests the cohesive energies of 22 transition metals missed by 0.4 eV per atom on average, and a compound carries its elements' errors in proportion.", "The states at the Fermi level are averaged over about 0.1 eV.", "A label such as Ni1 counts that element's sites, in the structure's order.", "The formation energy is relative to ferromagnetic fcc Ni, α-Ga and diamond Si.", "Our list of phases has no other structure of this formula, so none was compared."], "values": {"formation_energy_eV_per_atom": -0.351, "energy_above_hull_meV_per_atom": 58, "cohesive_energy_eV_per_atom": 4.84, "band_gap_eV": 0.0, "states_at_fermi_level_per_eV_per_atom": 0.64, "unenhanced_sommerfeld_coefficient_mJ_per_K2_per_mol_of_atoms": 1.51, "density_g_per_cm3": 8.3, "volume_Å3_per_atom": 10.84, "magnetic_order": "none", "dimensions_of_bonding": 3, "is_polar": false, "nearest_neighbours_Å": {"Ni–Si": 2.25, "Ni–Ga": 2.37}, "neighbours": {"Ni1": "3 Si (2 at 2.32 and 1 at 2.70 Å), 8 Ni at 2.43 to 2.64 Å and 1 Ga at 2.51 Å", "Ni2": "3 Si (1 at 2.25 and 2 at 2.45 Å), 1 Ga at 2.37 Å and 8 Ni at 2.43 to 2.55 Å [cuboctahedron]", "Ni3": "3 Si (1 at 2.33 and 2 at 2.36 Å), 7 Ni at 2.46 to 2.71 Å and 2 Ga at 2.67 Å", "Ni4": "1 Si at 2.29 Å, 9 Ni at 2.45 to 2.71 Å and 2 Ga at 2.50 Å [cuboctahedron]", "Ga": "12 Ni at 2.37 to 2.67 Å [cuboctahedron]", "Si": "10 Ni at 2.25 to 2.70 Å"}, "shortest_distances_of_other_pairs_Å": {"Si–Si": 3.0, "Ga–Si": 3.45, "Ga–Ga": 3.62}, "lowest_mixture_of_other_formulas": [{"formula": "Ni6GaSi", "space_group": "P4/mmm", "share_of_atoms": 0.485, "formation_energy_eV_per_atom": -0.36, "structure_is_from": "the Materials Project"}, {"formula": "Ni6GaSi2", "space_group": "Pm", "share_of_atoms": 0.273, "formation_energy_eV_per_atom": -0.472, "structure_is_from": "the Materials Project"}, {"formula": "Ni3Si", "space_group": "Pm-3m", "share_of_atoms": 0.242, "formation_energy_eV_per_atom": -0.437, "structure_is_from": "the Materials Project"}], "energy_above_that_mixture_meV_per_atom": 58}, "structure": {"cell": {"a": 12.409, "b": 3.615, "c": 5.645, "beta": 109.72}, "sites": [["Ni", "4i", 0.1005, 0, 0.4679], ["Ni", "4i", 0.1773, 0, 0.9258], ["Ni", "4i", 0.3406, 0, 0.7706], ["Ni", "4i", 0.4627, 0, 0.2697], ["Ga", "2a", 0, 0, 0], ["Si", "4i", 0.2895, 0, 0.333]], "relaxed_in": "r²SCAN", "before_relaxation": {"source": "a calculated one from the Alexandria database", "space_group": "C2/m", "cell": {"a": 12.621, "b": 3.651, "c": 5.716, "beta": 109.96}, "sites": [["Ni", "4i", 0.1002, 0, 0.4687], ["Ni", "4i", 0.1768, 0, 0.927], ["Ni", "4i", 0.3381, 0, 0.7658], ["Ni", "4i", 0.4638, 0, 0.2684], ["Ga", "2a", 0, 0, 0], ["Si", "4i", 0.2919, 0, 0.3304]]}}, "notes_on_the_results": {"notes": ["The relaxed crystal is itself among the listed phases, one from Alexandria.", "No lower state came from starting with parallel or opposed spins."]}, "run_times": {"relaxation_and_ground_state": ["The learned potential PET-OMat, first guess at the structure, which DFT may not use (11 atoms): 7 s on 4 vCPUs (AMD EPYC).", "r²SCAN single point, 4 runs (11 atoms): from 16 s (300 k-points, light settings) to 22 s (80 k-points, spin-polarised) on 4 vCPUs (AMD EPYC), summing to 72 s.", "r²SCAN single point, 9 runs: from 11 s (11 atoms, 300 k-points, spin-polarised, light settings) to 37 s (22 atoms, 144 k-points, spin-polarised, light settings) on 16 vCPUs (AMD EPYC), summing to 3.0 min.", "r²SCAN relaxation (11 atoms, 360 k-points, 7 steps): 17 s on 16 vCPUs (AMD EPYC).", "r²SCAN single point with band energies (11 atoms, 432 k-points, bands at 524 k-points): 19 s on 16 vCPUs (AMD EPYC).", "Together these used 64 vCPU-minutes."]}}